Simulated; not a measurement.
{"formula": "CuGePSe", "space_group": "R3m", "property": "surface energy and work function", "of": {"face": "(0 0 0 1)", "terminations": ["P, with Ge at 0.96 Å beneath it as cut", "Cu, with Se at 0.84 Å beneath it as cut"]}, "method": {"name": "r²SCAN on a slab", "program": "dft", "known_error": "In our r²SCAN tests, work functions were 0.2 eV too low on average and up to 0.7 (37 faces of 16 crystals), and five elements' mean surface energies within 21% of measurement; compounds' are untested."}, "notes": ["The surface stress is rough: in our test on one face of a metal, it went from 0.8 to 1.9 N/m with the mesh and the thickness.", "The cut breaks 7.8 Cu–P (2.20 Å) bonds per nm², for the two new faces together.", "The slab's two sides differ, so its energy and stress are their means, and any pair of numbers is in the order of the terminations.", "The slab is bare and stoichiometric. A learned potential (PET-OMat) chose its cut and starting positions, from which r²SCAN relaxed it, with its middle held. A reconstruction may have been missed, and no other thickness was tried.", "The remaining notes are on the crystal's structure and ground state.", "r²SCAN puts Cu's and Ag's filled d levels too high, so such a compound's gap is typically 0.6 to 1.1 eV too narrow, and can close."], "values": {"mean_surface_energy_J_per_m2": 0.59, "work_function_eV": [5.06, 3.76], "mean_tensile_surface_stress_averaged_over_directions_N_per_m": -0.9, "outer_atoms_move_out_from_slab_middle_A": [{"P": 0.03}, {"Cu": -0.61}]}, "structure": {"cell": {"a": 3.845, "c": 19.057}, "sites": [["Cu", "3a", 0, 0, 0], ["Ge", "3a", 0, 0, 0.4991], ["P", "3a", 0, 0, 0.1153], ["Se", "3a", 0, 0, 0.6228]], "relaxed_in": "r²SCAN", "starting_structure": "a calculated one from the Materials Project", "slab": {"atoms": 8, "thickness_A": 12.7, "surface_cell": {"a": 3.85, "b": 3.85, "gamma": 120.0}}}, "ground_state": {"method": "r²SCAN", "program": "dft", "energy_above_hull_meV_per_atom": 24, "magnetic_order": "none"}, "run_times": {"this_property": ["The learned potential PET-OMat, first guess at the structure, which DFT may not use (4 atoms): 9 s on 4 vCPUs (AMD EPYC).", "The learned potential PET-OMat, screening and relaxations of candidate slabs, 3 runs (at most 112 atoms): from 22 s (1 face) to 2.5 min (12 faces) on 16 vCPUs (AMD EPYC), summing to 3.6 min.", "r²SCAN relaxation in a fixed cell, 2 runs (cell with vacuum): 33 s (8 atoms, 100 k-points, 5 steps) and 1.8 min (20 atoms, 60 k-points, 6 steps) on 4 vCPUs.", "r²SCAN relaxation in a fixed cell, 2 runs (40 atoms, 30 k-points, cell with vacuum, 6 steps): 1.7 to 2.2 min each on 16 vCPUs (AMD EPYC).", "r²SCAN single point, 4 runs: from 40 s (8 atoms, 1,440 k-points) to 2.5 min (40 atoms, 72 k-points, cell with vacuum) on 16 vCPUs, summing to 6.0 min.", "r²SCAN single point, 3 runs: from 21 s (8 atoms, 225 k-points, cell with vacuum) to 81 s (4 atoms, 2,475 k-points) on 4 vCPUs, summing to 2.9 min.", "Together these used 4.0 vCPU-hours.", "These runs were for 4 cuts of its faces together."]}}